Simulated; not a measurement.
{"formula": "OsGa3", "space_group": "P4_2/mnm", "property": "elastic stiffness", "method": {"name": "r²SCAN, from the stresses under strains of about 1% with the atoms relaxed, at 0 K", "program": "dft", "known_error": "In our tests of r²SCAN on semiconductors and insulators without moments, the bulk modulus was typically 6% from the measured one (167 crystals), and the shear modulus 4%, mostly too high (57)."}, "notes": ["The constants are the independent ones, in Voigt's notation, with x along a and y in the plane of a and b.", "The first three moduli are a polycrystal's, as Hill's means of Reuss's and Voigt's bounds, and they give the sound speeds and the Debye temperature. The hydrostatic bulk modulus is a single crystal's, in the limit of zero pressure. The minimum conductivity is Cahill's estimate of what vibrations alone would carry in the same solid fully disordered, at high temperature, and isn't the crystal's.", "An elastically stable crystal can still have unstable vibrations.", "The values leave out spin–orbit coupling.", "The remaining notes are on the crystal's structure and ground state.", "In an intermetallic compound, boride, carbide or silicide of a transition metal, the gap in r²SCAN can be too wide as well as too narrow."], "structure": {"cell": {"a": 6.483, "c": 6.788}, "sites": [["Os", "4f", 0.161, 0.161, 0], ["Ga", "4c", 0, 0.5, 0], ["Ga", "8j", 0.3456, 0.3456, 0.266]], "relaxed_in": "r²SCAN", "starting_structure": "a calculated one from the Materials Project"}, "values": {"bulk_modulus_GPa": 136, "shear_modulus_GPa": 78.3, "young_modulus_GPa": 197, "poisson_ratio": 0.26, "elastically_stable": true, "elastic_constants_GPa": {"C11": 240, "C12": 97.2, "C13": 95.0, "C33": 182, "C44": 90.5, "C66": 95.6}, "density_g_per_cm3": 9.3, "hydrostatic_bulk_modulus_GPa": 135, "bulk_modulus_bounds_GPa": [135, 137], "shear_modulus_bounds_GPa": [76.2, 80.3], "universal_anisotropy_index": 0.29, "bulk_over_shear_modulus": 1.74, "young_moduli_along_x_y_z_GPa": [179, 179, 128], "linear_compressibilities_along_x_y_z_per_TPa": [2.01, 2.01, 3.4], "longitudinal_sound_speed_km_per_s": 5.09, "transverse_sound_speed_km_per_s": 2.9, "mean_sound_speed_km_per_s": 3.22, "debye_temperature_K": 367, "minimum_lattice_thermal_conductivity_W_per_m_K": 0.89}, "ground_state": {"method": "r²SCAN", "program": "dft", "energy_above_hull_meV_per_atom": 0, "magnetic_order": "none"}, "run_times": {"this_property": ["r²SCAN relaxation in a fixed cell for the elastic constants, 4 runs (16 atoms, 5×5×5 k-mesh): from 14 s (3 steps) to 23 s (4 steps) on 16 vCPUs (AMD EPYC), summing to 77 s."]}}